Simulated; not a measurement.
{"formula": "LaSb", "space_group": "P4/mmm", "property": "band gap", "method": {"name": "HSE06, without phonons or spin–orbit coupling, but for the values that name the coupling", "program": "dft", "known_error": "In our tests HSE06 closed several narrow gaps, of up to 0.3 eV, and an optical one of 0.75 eV. A zero can also be false where the real crystal has a lower symmetry."}, "values": {"band_gap_eV": 0.0, "band_gap_with_spin_orbit_eV": 0.0}, "measured": ["Measured on LaSb (NaCl type, Fm-3m): band gap 0 eV (a metal, no gap)."], "structure": {"cell": {"a": 4.174, "c": 3.442}, "sites": [["La", "1a", 0, 0, 0], ["Sb", "1d", 0.5, 0.5, 0.5]], "relaxed_in": "r²SCAN+rVV10", "starting_structure": "a calculated one from the Materials Project"}, "ground_state": {"method": "r²SCAN+rVV10", "program": "dft", "energy_above_hull_meV_per_atom": 285, "band_gap_eV": 0.0, "band_gap_with_spin_orbit_eV": 0.0, "magnetic_order": "none"}, "notes_on_the_results": {"notes": ["When HSE06 is made self-consistent with spin–orbit coupling, there is still no gap.", "The remaining notes are on the crystal's structure and ground state.", "The crystal lies 285 meV per atom above another structure of this formula, a measured one (COD 1537613) in space group Fm-3m."]}, "run_times": {"this_property": ["HSE06 single point with band energies (2 atoms, 250 k-points, bands at 6 k-points): 8 s on 16 vCPUs (AMD EPYC).", "r²SCAN+SOC single point with band energies (2 atoms, 432 k-points, with a search for the band edges over many further k-points): 12 s on 4 vCPUs (AMD EPYC).", "HSE06+SOC single point with band energies (2 atoms, 250 k-points, bands at 4 k-points): 35 s on 16 vCPUs (AMD EPYC).", "r²SCAN single point, 2 runs (2 atoms): 5 s (144 k-points) and 10 s (3,328 k-points) on 4 vCPUs (AMD EPYC).", "r²SCAN single point with band energies (2 atoms, 700 k-points, bands at 312 k-points): 10 s on 4 vCPUs (AMD EPYC).", "Together these used 14 vCPU-minutes."]}}